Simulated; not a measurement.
{"formula": "Ca4PtO6", "space_group": "R-3c", "property": "orbital make-up of the electronic states", "method": {"name": "r²SCAN, with Löwdin's projections of the states", "program": "our DFT code", "known_error": "In our tests on 61 crystals, our DFT code and VASP agreed within 0.05 eV on a centre and 1 point on a share nine times in ten, but another choice of orbitals often changes a share by 10 to 60% of itself, and typically moves a centre by 0.1 eV, or by 0.3 for an early metal's d and 0.7 for a metal's p."}, "notes": ["Our DFT code projects the states on free atoms' orbitals, made orthogonal by Löwdin's method, and our own script averages over energy, so counts and shares are approximate.", "A shell's centre is the mean energy of the middle 80% of its filled states, over all its element's atoms, and its marks are the means around their 10% and 90% points. Its count includes its share of the bonds, so a formally empty shell has one too.", "What a shell has below the lowest energy that is counted, as in the 2s bands of N, O and F, is left out, so its count can be short.", "Energies are from the valence-band top, and states are counted down to −12 eV. A shell may have gaps between its marks, so its centre is a mean and needn't be a level. Weight in a distant band can pull a mark far out, and the centre too.", "The shares of the highest filled and the lowest empty state are means over any states that are degenerate with them. Those within 0.3 eV can differ, since a flatter band nearby can outweigh that state.", "The rest of the states lies in shells that aren't named, such as most elements' outer s, or in no orbital, as between the atoms. Most metals' empty p shells aren't projected on, so their neighbours' counts and shares take in part of that weight.", "The empty d shell of Ca is projected on for the shares, and not for the counts.", "The d shell of Ca is wide enough to take in part of the neighbours' states, so its weight in the filled states can be too high.", "These states are calculated without spin–orbit coupling, which would split Pt 5d.", "The remaining notes are on the crystal's structure and ground state.", "In our tests on compounds of Rh, Ir, Pd, Pt or Au with oxygen or a halogen, the gap in r²SCAN was typically 30 to 50% narrower than HSE06's, which may itself be too wide."], "structure": {"cell": {"a": 9.317, "c": 11.209}, "sites": [["Ca", "6a", 0, 0, 0.25], ["Ca", "18e", 0.3635, 0, 0.25], ["Pt", "6b", 0, 0, 0], ["O", "36f", 0.0334, 0.1923, 0.3951]], "relaxed_in": "r²SCAN", "starting_structure": "a measured one from the Crystallography Open Database"}, "values": {"filled_shells": {"Pt 5d": {"electrons_per_atom": 7.6, "centre_eV": -3.89, "lower_mark_eV": -5.6, "upper_mark_eV": -0.3}, "O 2p": {"electrons_per_atom": 5.2, "centre_eV": -2.64, "lower_mark_eV": -5.3, "upper_mark_eV": -0.8}}, "shares_within_0.3_eV_of_the_valence_band_top_percent": {"O 2p": 57, "Pt 5d": 37, "Ca 3d": 3, "the rest": 3}, "shares_within_0.3_eV_of_the_conduction_band_bottom_percent": {"Pt 5d": 44, "O 2p": 38, "Ca 3d": 9, "the rest": 9}, "shares_of_the_highest_filled_state_percent": {"O 2p": 57, "Pt 5d": 37, "Ca 3d": 2, "the rest": 3}, "shares_of_the_lowest_empty_state_percent": {"Pt 5d": 47, "O 2p": 36, "Ca 3d": 8, "the rest": 9}}, "ground_state": {"method": "r²SCAN", "program": "our DFT code", "energy_above_hull_meV_per_atom": 5, "magnetic_order": "none"}, "run_times": {"this_property": ["Our DFT code, r²SCAN single point with density of states, 2 runs (22 atoms, 4×4×4 k-mesh, 9×9×9 k-mesh for the density of states): 17 to 20 s each on 16 vCPUs (AMD EPYC).", "Of these, the runs added for the analysis of the shells (methods run: r²SCAN) used 4.5 vCPU-minutes.", "Of these, the runs added for the analysis of the band edges (methods run: r²SCAN) used 5.3 vCPU-minutes.", "A calculation may also rest on runs that weren't added for it."]}}